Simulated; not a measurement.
{"formula": "Na3La2CeS6", "space_group": "C2/m", "property": "relaxed structure and formation energy", "method": {"name": "r²SCAN+rVV10", "program": "dft", "known_error": "On compounds with a large volume per atom in our tests, it missed measured formation enthalpies by 0.06 eV per atom and volumes by 1.7% on average. Its competing phases and elements may have used any of our builds. Put on one zero, their energies agreed within 0.13 meV per atom in nine of ten, but about one magnetic run in fifty ended in another state."}, "notes": ["A learned potential took the relaxation's first steps, and DFT finished it. No distortion of lower symmetry was looked for, except any that an order of spins or orbitals brings, so the crystal may be unstable against one.", "The hull is built from a list of measured and predicted phases of these elements, in the same method. Most of those were relaxed by a learned potential and then loosely by DFT, which in a few left the potential's cell as it was.", "A label such as Na1 counts that element's sites, in the structure's order.", "The formation energy is relative to bcc Na, double hcp La, fcc Ce and orthorhombic S₈.", "Our list of phases has no other structure of this formula, so none was compared.", "r²SCAN leaves the 4f electron of trivalent Ce at the Fermi level, which can make an insulator a metal. A partly filled 4f shell has several states in r²SCAN, and a calculation can end in one that is up to 0.1 eV per atom above the lowest.", "r²SCAN+rVV10 can choose the wrong magnetic order, or give one to a crystal that really has none.", "The moment on Ce is the spin alone, without the orbital moment, which opposes the spin and is usually larger."], "caution": "Some of these results are doubtful; see the notes after them.", "structure": {"cell": {"a": 7.258, "b": 12.572, "c": 6.983, "beta": 110.27}, "sites": [["Na", "2a", 0, 0, 0], ["Na", "4g", 0, 0.3341, 0], ["La", "4h", 0, 0.1667, 0.5], ["Ce", "2d", 0, 0.5, 0.5], ["S", "4i", 0.249, 0, 0.7379], ["S", "8j", 0.2448, 0.3348, 0.7388]], "relaxed_in": "r²SCAN+rVV10", "before_relaxation": {"source": "a calculated one from the Alexandria database", "space_group": "C2/m", "cell": {"a": 7.284, "b": 12.617, "c": 7.081, "beta": 110.06}, "sites": [["Na", "2a", 0, 0, 0], ["Na", "4g", 0, 0.334, 0], ["La", "4h", 0, 0.1667, 0.5], ["Ce", "2d", 0, 0.5, 0.5], ["S", "4i", 0.2483, 0, 0.7327], ["S", "8j", 0.2427, 0.3353, 0.734]]}}, "values": {"formation_energy_eV_per_atom": -2.113, "energy_above_hull_meV_per_atom": 0, "cohesive_energy_eV_per_atom": 5.0, "band_gap_eV": 0.82, "gap_is_direct": true, "least_direct_gap_eV": 0.82, "density_g_per_cm3": 3.77, "volume_Å3_per_atom": 24.9, "magnetic_order": "ferromagnetic", "kind_of_order_is_decided_in_this_method": false, "net_moment_μB_per_formula_unit": 1.0, "dimensions_of_bonding": 3, "is_polar": false, "nearest_neighbours_Å": {"Ce–S": 2.86, "La–S": 2.89, "Na–S": 2.95}, "neighbours": {"Na1": "6 S (4 at 2.95 and 2 at 2.98 Å) [NaS₆ octahedron]", "Na2": "6 S (4 at 2.95 and 2 at 2.99 Å) [NaS₆ octahedron]", "La": "6 S at 2.89 Å [LaS₆ octahedron, angles 86 to 94°]", "Ce": "6 S at 2.86 Å [CeS₆ octahedron, angles 87 to 93°]", "S1": "1 Ce at 2.86 Å, 2 La at 2.89 Å and 3 Na (2 at 2.95 and 1 at 2.98 Å)", "S2": "1 Ce at 2.86 Å, 2 La at 2.89 Å and 3 Na (2 at 2.95 and 1 at 2.99 Å)"}, "lowest_mixture_of_other_formulas": [{"formula": "NaLaS2", "space_group": "R-3m", "share_of_atoms": 0.667, "formation_energy_eV_per_atom": -2.132, "structure_is_from": "the Materials Project"}, {"formula": "NaCeS2", "space_group": "R-3m", "share_of_atoms": 0.333, "formation_energy_eV_per_atom": -2.076, "structure_is_from": "the Materials Project"}], "energy_above_that_mixture_meV_per_atom": 0}, "notes_on_the_results": {"notes": ["The lowest orders that were compared lie within 1 meV per magnetic atom of each other, so in this method the crystal would order only below about 10 K, if at all, unless other pairs of spins couple more strongly.", "Through its 6 S, each Na shares edges with 6 Na, 4 La and 2 Ce, and corners with 4 La and 2 Ce. Through its 6 S, La shares edges with 6 Na, 3 La and 3 Ce, and corners with 6 Na. Through its 6 S, Ce shares edges with 6 Na and 6 La, and corners with 6 Na.", "The magnetic order is undecided, since the lowest states are too close to rank with confidence.", "The band gap is direct, at the zone-boundary point k = (0, 1, 0). Both edges of the gap belong to the majority spin. The valence bands are as high at Γ, to within 0.01 eV. Here k is in the reciprocal axes of the conventional cell.", "Beside the open 4f shell of trivalent Ce, the gap in r²SCAN+rVV10 usually opens at the 4f levels, and one of this size was typically a third of HSE06's in our tests."]}, "run_times": {"relaxation_and_ground_state": ["The learned potential PET-MAD, first guess at the structure, which DFT may not use (12 atoms): 25 s on 4 vCPUs (AMD EPYC).", "r²SCAN+rVV10 single point, 2 runs (12 atoms): 15 s (80 k-points, light settings) and 22 s (36 k-points, spin-polarised) on 4 vCPUs (Intel Xeon).", "r²SCAN+rVV10 single point, 12 runs (spin-polarised): from 9 s (12 atoms, 135 k-points) to 33 s (12 atoms, 192 k-points) on 16 vCPUs, summing to 3.1 min.", "r²SCAN+rVV10 relaxation (12 atoms, 4×4×4 k-mesh, spin-polarised, 5 steps): 12 s on 16 vCPUs (AMD EPYC).", "r²SCAN+rVV10 single point with band energies, 2 runs (12 atoms, 150 k-points, spin-polarised): 25 s (bands at 147 k-points) and 28 s (bands at 25 k-points) on 16 vCPUs.", "Together these used 72 vCPU-minutes."]}}